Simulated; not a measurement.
{"material": "amorphous Sn₄₄Si₂₉Zn₁₅In₁₂ oxide", "family": "amorphous oxide semiconductors", "design": {"base": "Sn", "second": "Zn", "second_percent": 15, "third": "In", "third_percent": 12, "fourth": "Si", "fourth_percent": 29}, "nominal_atomic_percent": {"In": 4.3, "O": 64.16, "Si": 10.39, "Sn": 15.77, "Zn": 5.38}, "method": "One cell of this glass, which learned potentials quenched from the melt and DFT then relaxed. One cell's values scatter about the glass's. Springs kept the hot anions from pairing. So fast a quench leaves more disorder than a real glass has, and the composition may really crystallise or unmix. VASP then calculated the cells in r²SCAN+rVV10 at one k-point, without spin. A cell counts as relaxed if no force is over 0.15 eV/Å. A learned potential proposes how the ions follow a strain or a field, and directions in which it slides are pinned. That can leave one cell's modulus a fifth too high. The moduli are Voigt's averages, an upper bound. Neighbours are counted within 1.32 times the cation's usual distance to its three nearest anions, and their means are over the cations. The mean bond length averages each kind of bond's median. The formation energy is from the elements' crystals and molecules, whose runs had their own cutoff and k-meshes, with no correction. The electrons' responses are plain r²SCAN's. ε∞ is from our DFT code, by perturbation theory on a 3×3×3 mesh, with the cells as VASP had relaxed them. The ions' part of κ is VASP's, with Born charges from a finite field at one k-point. The spectrum is VASP's, of independent electrons on a 3×3×3 mesh, with the empty bands raised by HSE06's shift. Tauc's line is fitted where α is 30,000 to 200,000 per cm, and no gap is given where it ends well below the cells' lowest transitions. The index is at 633 nm, from our DFT code's ε∞, with that spectrum's dispersion.", "check_against_measurements": {"summary": "Against measurements on dense films and bulk glasses of oxides and oxynitrides, this method's mean error, and its root-mean-square error in a change, were: density 1% low and 5% (45 cases); Young's modulus 18% low and 21% (29 cases); index 1% high and 3% (34 cases); dielectric constant κ 3% low and 37% (76 cases); Tauc gap 13% low and 23% (31 cases, and 1 with no value). Over amorphous materials of all sorts, they were 1% high and 2% for 50 bond lengths, and 1% high and 13% for 53 coordination numbers. No formation energy or thermal conductivity was compared. Those cases had ε∞ from VASP's finite field at one k-point, so the index and κ with our DFT code's ε∞ haven't been compared with measurements.", "properties": {"density": {"bar": "met", "least_change_taken_as_resolved": "12%"}, "Young's modulus": {"bar": "missed, with an error in a change of 21% (23% among films), against a bar of 11% and 64% for predicting no change", "least_change_taken_as_resolved": "26%"}, "refractive index": {"bar": "missed, with an error in a change of 4.1% among films, against a bar of 3.5% and 19% for predicting no change", "least_change_taken_as_resolved": "7%"}, "dielectric constant κ": {"bar": "missed, with an error in a change of 37% (45% among films), against a bar of 15% and 90% for predicting no change", "least_change_taken_as_resolved": "57%"}, "mean bond length": {"bar": "missed, with an error in a change of 2.7% among films, against a bar of 2% and 22% for predicting no change", "least_change_taken_as_resolved": "4%"}, "mean coordination number": {"bar": "missed, with an error in a change of 13% (15% among films), against a bar of 10% and 69% for predicting no change", "least_change_taken_as_resolved": "17%"}}}, "atoms_in_the_cell": {"In": 4, "O": 63, "Si": 10, "Sn": 16, "Zn": 5}, "density_g_per_cm3": 5.407, "youngs_modulus_gpa": 90.592, "mean_coordination": 5.114, "mean_bond_length_angstrom": 1.972, "formation_energy_ev_per_atom": -2.089, "static_dielectric_constant": 12.828, "refractive_index": 1.955, "bulk_modulus_gpa": 95.166, "shear_modulus_gpa": 33.769, "electronic_dielectric_constant": 3.686, "hse06_gap_between_levels_at_gamma_ev": 2.931, "failures": [], "structure_from_the_learned_potential": {"cubic_cell_side_angstrom": 10.702, "positions_angstrom": {"In": [[3.762, 8.409, 5.076], [6.432, 1.196, 2.911], [3.395, 6.435, 8.074], [8.879, 2.514, 0.034]], "O": [[8.666, 4.107, 9.375], [3.209, 10.669, 9.644], [8.319, 1.053, 9.406], [7.129, 3.854, 0.815], [0.026, 1.552, 0.471], [0.299, 10.012, 5.733], [5.796, 1.898, 9.485], [5.444, 5.025, 4.943], [1.041, 7.639, 1.593], [10.118, 9.191, 3.298], [3.128, 2.438, 10.571], [3.556, 1.883, 7.521], [2.867, 5.938, 0.696], [7.467, 5.779, 8.003], [9.1, 6.913, 0.149], [6.539, 7.202, 9.951], [0.06, 7.44, 5.276], [5.943, 3.112, 7.272], [8.047, 5.031, 5.495], [3.513, 6.497, 5.828], [3.157, 9.771, 6.787], [2.914, 3.938, 5.238], [7.336, 3.009, 3.464], [7.534, 7.932, 5.984], [8.264, 0.41, 6.512], [6.22, 9.22, 1.602], [9.454, 9.415, 0.749], [0.96, 7.025, 9.779], [5.584, 7.827, 3.982], [7.865, 7.9, 3.187], [5.112, 4.932, 9.457], [5.685, 0.041, 7.169], [3.477, 5.829, 3.343], [5.561, 1.906, 4.814], [4.47, 10.174, 4.423], [1.659, 7.521, 7.302], [4.266, 3.946, 1.777], [8.239, 9.101, 8.985], [0.095, 5.272, 6.954], [8.168, 0.965, 1.51], [4.849, 1.431, 1.622], [5.683, 9.726, 9.938], [0.254, 2.788, 5.766], [7.08, 10.202, 3.865], [5.266, 6.368, 1.391], [1.884, 8.773, 3.815], [0.528, 9.907, 9.097], [1.363, 10.257, 1.55], [2.434, 2.063, 2.423], [10.422, 1.285, 3.635], [9.75, 7.489, 7.751], [8.356, 2.838, 6.697], [0.469, 5.126, 0.892], [5.244, 7.943, 7.413], [2.898, 4.398, 8.061], [0.874, 2.096, 8.426], [0.92, 4.244, 3.339], [9.916, 6.149, 3.011], [3.53, 8.661, 1.677], [2.327, 1.407, 5.367], [7.266, 5.513, 2.854], [9.308, 3.799, 2.001], [3.68, 7.914, 9.525]], "Si": [[3.971, 5.529, 1.815], [6.543, 8.864, 3.122], [3.781, 5.23, 4.834], [10.55, 4.833, 2.356], [0.245, 6.903, 6.82], [0.366, 8.881, 4.592], [7.717, 4.114, 2.33], [2.029, 8.902, 2.108], [3.603, 2.509, 1.459], [1.346, 6.412, 0.486]], "Sn": [[7.142, 1.466, 7.877], [4.441, 3.198, 8.796], [7.013, 5.26, 9.999], [10.042, 8.303, 9.601], [7.195, 7.745, 7.997], [1.331, 2.465, 4.0], [4.365, 9.523, 8.382], [7.077, 6.509, 4.568], [1.463, 0.917, 9.889], [5.014, 8.061, 0.381], [4.17, 0.821, 5.829], [9.42, 7.707, 1.947], [10.149, 0.255, 1.967], [8.984, 4.597, 7.368], [6.694, 3.451, 5.436], [1.895, 2.955, 6.924]], "Zn": [[4.814, 0.648, 10.589], [1.283, 9.568, 7.363], [9.893, 1.104, 5.757], [7.139, 9.831, 5.775], [7.682, 10.231, 10.543]]}}, "structure_relaxed_by_dft": {"cubic_cell_side_angstrom": 10.687, "positions_angstrom": {"In": [[3.75, 8.417, 5.057], [6.403, 1.175, 2.925], [3.425, 6.45, 8.038], [8.873, 2.504, 0.023]], "O": [[8.722, 4.096, 9.355], [3.182, 10.661, 9.632], [8.329, 1.031, 9.395], [7.173, 3.836, 0.815], [0.018, 1.538, 0.478], [0.276, 9.998, 5.714], [5.81, 1.88, 9.465], [5.436, 5.026, 4.933], [1.04, 7.61, 1.61], [10.083, 9.153, 3.276], [3.142, 2.449, 10.553], [3.565, 1.918, 7.516], [2.876, 5.93, 0.668], [7.508, 5.788, 8.018], [8.931, 6.804, 0.131], [6.464, 7.232, 9.892], [0.08, 7.415, 5.263], [5.955, 3.121, 7.264], [8.043, 5.029, 5.494], [3.493, 6.502, 5.801], [3.137, 9.775, 6.763], [2.927, 3.934, 5.247], [7.348, 2.975, 3.473], [7.494, 7.909, 5.965], [8.258, 0.388, 6.514], [6.206, 9.225, 1.592], [9.435, 9.328, 0.723], [0.894, 7.037, 9.793], [5.558, 7.818, 3.972], [7.834, 7.873, 3.169], [5.22, 4.916, 9.497], [5.672, 0.033, 7.154], [3.466, 5.827, 3.321], [5.543, 1.916, 4.811], [4.469, 10.182, 4.401], [1.672, 7.523, 7.309], [4.284, 3.944, 1.782], [8.197, 9.086, 8.951], [0.131, 5.254, 6.955], [8.155, 0.918, 1.506], [4.842, 1.431, 1.628], [5.653, 9.729, 9.914], [0.255, 2.795, 5.771], [7.088, 10.18, 3.864], [5.277, 6.384, 1.397], [1.873, 8.775, 3.811], [0.503, 9.903, 9.077], [1.34, 10.232, 1.537], [2.42, 2.065, 2.414], [10.403, 1.265, 3.63], [9.742, 7.474, 7.719], [8.357, 2.822, 6.683], [0.472, 5.113, 0.894], [5.185, 7.926, 7.379], [2.928, 4.425, 8.075], [0.879, 2.122, 8.421], [0.952, 4.244, 3.356], [9.907, 6.131, 3.011], [3.523, 8.65, 1.686], [2.318, 1.4, 5.363], [7.27, 5.482, 2.85], [9.331, 3.762, 2.032], [3.643, 7.916, 9.511]], "Si": [[3.984, 5.527, 1.799], [6.521, 8.854, 3.114], [3.769, 5.233, 4.814], [10.557, 4.813, 2.368], [0.269, 6.889, 6.81], [0.349, 8.863, 4.576], [7.736, 4.077, 2.34], [2.018, 8.887, 2.109], [3.6, 2.516, 1.46], [1.349, 6.403, 0.488]], "Sn": [[7.148, 1.452, 7.872], [4.486, 3.228, 8.798], [7.134, 5.342, 10.051], [9.984, 8.297, 9.561], [7.137, 7.734, 7.964], [1.32, 2.448, 4.002], [4.329, 9.525, 8.367], [7.051, 6.488, 4.552], [1.442, 0.918, 9.872], [4.987, 8.067, 0.373], [4.159, 0.833, 5.828], [9.367, 7.647, 1.92], [10.116, 0.227, 1.963], [8.994, 4.58, 7.356], [6.693, 3.446, 5.43], [1.906, 2.99, 6.928]], "Zn": [[4.788, 0.666, 10.573], [1.262, 9.572, 7.342], [9.871, 1.109, 5.758], [7.108, 9.818, 5.771], [7.631, 10.22, 10.536]]}}, "run_times": ["r²SCAN response to a field in our DFT code, 4 runs (98 to 103 atoms): 23 to 34 s each on one H100."]}